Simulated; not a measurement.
{"material": "amorphous Si₂₁S₅₈Se₂₁", "nominal_atomic_percent": {"S": 58.0, "Se": 21.0, "Si": 21.0}, "how_its_cells_were_made": "A learned potential (a NEP) cooled 6 melts of about 100 atoms (starting temperature 1200 K) at 0.7 K/ps, under 0.3 GPa, and another, PET-MAD, annealed them. VASP, in r²SCAN+rVV10 without spin, then relaxed each glass's atoms and volume at 0 K. The melts were cooled under a load, which was chosen to bring six trial glasses near their measured densities. So fast a quench leaves more disorder than a real glass has, and the composition may really crystallise or unmix.", "cell": "Number 4 of 6. One cell's values scatter about the glass's.", "atoms_in_the_cell": {"S": 58, "Se": 21, "Si": 21}, "structure": {"method": "A learned potential's quench, last relaxed in r²SCAN+rVV10 by our DFT code.", "cubic_cell_side_angstrom": 14.241, "positions_angstrom": {"S": [[13.64, 11.24, 1.73], [12.2, 1.16, 7.57], [8.29, 1.37, 2.31], [3.59, 10.73, 6.13], [3.58, 11.0, 10.91], [7.52, 0.76, 0.49], [2.5, 12.14, 7.16], [12.25, 1.43, 10.83], [13.01, 13.63, 4.91], [5.76, 11.57, 1.47], [1.0, 5.29, 8.96], [4.83, 9.06, 3.32], [10.29, 0.98, 2.16], [1.71, 3.59, 1.43], [7.75, 5.45, 7.79], [7.75, 8.45, 1.67], [0.24, 10.33, 5.15], [1.47, 6.98, 3.43], [12.2, 8.13, 10.28], [10.25, 8.23, 6.54], [3.78, 1.53, 7.38], [6.38, 2.98, 5.68], [11.38, 6.49, 4.0], [7.02, 9.34, 6.78], [12.68, 10.46, 12.75], [4.22, 2.86, 13.45], [0.09, 4.13, 7.48], [4.67, 7.74, 10.5], [3.51, 0.28, 10.74], [4.44, 4.96, 7.95], [6.02, 12.92, 12.46], [11.02, 11.07, 5.09], [8.01, 10.87, 4.04], [10.9, 6.61, 7.6], [12.65, 7.22, 8.5], [12.22, 6.74, 11.79], [7.04, 10.33, 10.34], [5.13, 4.46, 1.87], [10.48, 13.16, 2.4], [11.82, 13.47, 13.57], [2.64, 11.99, 2.97], [9.56, 0.1, 5.5], [13.86, 3.55, 4.26], [13.27, 5.77, 1.06], [5.9, 6.21, 7.2], [2.62, 9.83, 0.6], [0.61, 6.85, 5.33], [10.92, 8.16, 0.9], [0.04, 1.22, 10.94], [3.43, 6.33, 13.59], [11.75, 2.45, 9.09], [5.6, 9.15, 13.27], [9.7, 9.03, 2.29], [6.95, 11.13, 5.78], [7.74, 5.97, 4.31], [9.79, 3.69, 5.39], [5.67, 13.04, 8.83], [1.61, 8.95, 8.18]], "Se": [[0.83, 3.09, 11.84], [8.87, 13.45, 10.6], [9.86, 2.48, 12.6], [1.2, 12.96, 13.74], [3.8, 9.1, 7.6], [10.74, 12.06, 10.27], [2.93, 4.11, 4.91], [10.46, 14.0, 7.48], [9.03, 11.03, 13.4], [6.38, 2.34, 9.4], [13.29, 11.6, 8.04], [6.66, 5.66, 12.89], [4.06, 1.08, 2.6], [9.65, 4.23, 11.11], [9.82, 4.63, 1.65], [2.24, 3.95, 10.18], [0.01, 7.6, 1.95], [1.88, 0.78, 3.5], [10.13, 6.23, 12.3], [8.92, 9.34, 7.94], [7.54, 2.42, 13.32]], "Si": [[6.63, 9.99, 2.64], [9.69, 5.2, 3.87], [10.97, 13.12, 4.47], [12.95, 11.66, 5.77], [4.73, 12.77, 10.73], [0.84, 4.74, 5.57], [11.38, 6.27, 1.88], [1.46, 11.51, 1.26], [4.9, 4.82, 14.02], [7.71, 11.86, 11.71], [1.52, 3.01, 3.48], [13.37, 12.07, 14.0], [4.8, 0.73, 9.08], [5.05, 7.23, 12.55], [3.97, 10.58, 2.07], [3.73, 2.93, 1.3], [5.29, 3.03, 7.51], [5.21, 9.66, 11.24], [7.87, 4.51, 5.85], [0.92, 10.68, 7.16], [11.02, 11.78, 12.5]]}}, "density": {"method": "The volume that VASP's r²SCAN+rVV10 gave after the learned potential's quench.", "known_error": "It was about 4% under the measured density in 32 chalcogenide glasses and films.", "g_per_cm3": 2.36}, "thermal_conductivity": {"method": "Calculated by the harmonic theory of Allen and Feldman, in r²SCAN+rVV10 without spin, by our plane-wave PAW DFT code. That relaxed the cell's atoms again at its volume, to 0.003 eV/Å, and found its force constants by perturbation theory, at 300 eV and Γ. They were interpolated to 4×4×4 wavevectors, with the long-ranged forces of the Born charges. A mode's diffusivity sums its couplings to the others by the heat flux, and we gave that sum's delta function a Gaussian's standard deviation of 0.66 meV, which is four spacings of the lower half of the modes. The modes have Bose–Einstein statistics, and the structure is frozen at every temperature. Anharmonicity, the long free paths of sound waves, any electrons' heat and a film's interfaces are left out.", "known_error": "It usually reads low, and it failed its check on changes. For about 35 chalcogenide glasses and films at room temperature, it gave a median of about 0.75 of the measured value, and 0.6 to 1.15 for eight in ten. Most bulk selenides read about 0.7, as did Ge₂Sb₂Te₅, the best-measured film, while one laboratory's films and two Te-rich glasses mostly read high. It followed the changes among bulk Ge–Ga–Se glasses, but among like tellurides it did worse than assuming none. Other temperatures are unchecked, and many such glasses soften or crystallise below 600 K.", "cautions": ["Some of these results are doubtful; see the notes after them."], "at_300_k_w_per_m_k": 0.159, "along_x_y_and_z_at_300_k_w_per_m_k": [0.164, 0.164, 0.149], "by_temperature_w_per_m_k": {"100 K": 0.128, "150 K": 0.142, "200 K": 0.15, "250 K": 0.155, "300 K": 0.159, "400 K": 0.163, "500 K": 0.165, "600 K": 0.167}, "notes_on_the_results": {"cautions": ["In this cell, halving or doubling the Gaussian changes the value at 300 K by 14%."]}}, "dielectric_response": {"method": "Perturbation theory in r²SCAN+rVV10 by our DFT code, on one shifted k-point, with the ions' part from the harmonic modes at Γ. One soft mode can dominate that part in a cell.", "known_error": "These weren't checked against measurements, and defect levels in a quenched cell's gap can inflate them. In 99 chalcogenide cells the electronic constant was a median 6% above that of a method in VASP, and the static one 9%.", "electronic_dielectric_constant": 4.09, "static_dielectric_constant": 4.87, "mean_born_charges_e": {"S": -0.73, "Se": -0.3, "Si": 2.31}}, "run_times": ["r²SCAN+rVV10 relaxation, perturbation theory with a field and Allen–Feldman sums in our DFT code (100 atoms): 541 s on 16 vCPUs (AMD EPYC)."]}